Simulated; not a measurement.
{"formula": "CuGe13Si17P", "space_group": "Pm", "property": "orbital make-up of the electronic states", "method": {"name": "r²SCAN, with Löwdin's projections of the states", "program": "our DFT code", "known_error": "In our tests on 61 crystals, our DFT code and VASP agreed within 0.05 eV on a centre and 1 point on a share nine times in ten, but another choice of orbitals often changes a share by 10 to 60% of itself, and typically moves a centre by 0.1 eV, or by 0.3 for an early metal's d and 0.7 for a metal's p."}, "notes": ["Our DFT code projects the states on free atoms' orbitals, made orthogonal by Löwdin's method, and our own script averages over energy, so counts and shares are approximate.", "A shell's centre is the mean energy of the middle 80% of its filled states, over all its element's atoms, and its marks are the means around their 10% and 90% points. Its count includes its share of the bonds, so a formally empty shell has one too.", "Energies are from the Fermi level, and states are counted down to −12 eV, or −17 for Ge 4s, Ge 4p, Si 3p and P 3p. A shell may have gaps between its marks, so its centre is a mean and needn't be a level. Weight in a distant band can pull a mark far out, and the centre too.", "Densities of states are of both spins, and are converged to about 5%, except beside narrow peaks and in dips. Those at the Fermi level are averaged over about 0.1 eV, so beside a steep edge they take in its tail.", "The rest of the states lies in shells that aren't named, such as most elements' outer s, or in no orbital, as between the atoms. Most metals' empty p shells aren't projected on, so their neighbours' counts and shares take in part of that weight."], "structure": {"cell": {"a": 5.581, "b": 3.923, "c": 30.493, "beta": 90.1}, "sites": [["Cu", "1a", -0.0029, 0, 0.0001], ["Ge", "1a", 0.0455, 0, 0.6261], ["Ge", "1a", 0.0475, 0, 0.8853], ["Ge", "1a", 0.0515, 0, 0.1136], ["Ge", "1a", 0.2938, 0, 0.4346], ["Ge", "1a", 0.2968, 0, 0.6926], ["Ge", "1b", 0.5412, 0.5, 0.1818], ["Ge", "1b", 0.5416, 0.5, 0.9431], ["Ge", "1b", 0.555, 0.5, 0.4346], ["Ge", "1b", 0.5561, 0.5, 0.6909], ["Ge", "1b", 0.7931, 0.5, 0.1169], ["Ge", "1b", 0.8028, 0.5, 0.2462], ["Ge", "1b", 0.8053, 0.5, 0.5008], ["Ge", "1b", 0.8075, 0.5, 0.7569], ["Si", "1a", 0.0449, 0, 0.3697], ["Si", "1a", 0.0552, 0, 0.5003], ["Si", "1a", 0.0532, 0, 0.2443], ["Si", "1a", 0.0567, 0, 0.7581], ["Si", "1a", 0.293, 0, 0.1802], ["Si", "1a", 0.3026, 0, 0.9509], ["Si", "1a", 0.3017, 0, 0.3077], ["Si", "1a", 0.3051, 0, 0.5628], ["Si", "1a", 0.31, 0, 0.0487], ["Si", "1a", 0.3075, 0, 0.8209], ["Si", "1b", 0.5411, 0.5, 0.054], ["Si", "1b", 0.5458, 0.5, 0.5638], ["Si", "1b", 0.5445, 0.5, 0.3091], ["Si", "1b", 0.5483, 0.5, 0.8196], ["Si", "1b", 0.7961, 0.5, 0.626], ["Si", "1b", 0.7997, 0.5, 0.8811], ["Si", "1b", 0.8027, 0.5, 0.3703], ["P", "1b", 0.8106, 0.5, 0.0005]], "relaxed_in": "r²SCAN", "starting_structure": "a calculated one from the Open Quantum Materials Database"}, "values": {"filled_shells": {"Cu 3d": {"electrons_per_atom": 9.6, "centre_eV": -3.87, "lower_mark_eV": -4.9, "upper_mark_eV": -2.4}, "Ge 4s": {"electrons_per_atom": 1.3, "centre_eV": -9.7, "lower_mark_eV": -12.3, "upper_mark_eV": -5.4}, "Ge 4p": {"electrons_per_atom": 2.7, "centre_eV": -4.1, "lower_mark_eV": null, "upper_mark_eV": -1.7}, "Si 3p": {"electrons_per_atom": 2.7, "centre_eV": -4.27, "lower_mark_eV": null, "upper_mark_eV": -1.8}, "P 3p": {"electrons_per_atom": 3.9, "centre_eV": -3.71, "lower_mark_eV": -7.3, "upper_mark_eV": -1.0}}, "states_at_the_fermi_level_per_eV_per_atom": 0.072, "mean_states_per_eV_per_atom_in_ranges_from_the_fermi_level": {"−1.5 to 0 eV": 0.12, "−0.3 to 0 eV": 0.042, "0 to 0.3 eV": 0.12, "0 to 1.5 eV": 0.23}, "shares_at_the_fermi_level_percent": {"Si 3p": 42, "Ge 4p": 14, "P 3p": 10, "Cu 3d": 8, "Ge 4s": 5, "the rest": 21}, "states_at_the_fermi_level_per_eV_per_atom_of_its_element": {"Cu 3d": 0.18, "Ge 4s": 0.009, "Ge 4p": 0.025, "Si 3p": 0.057, "P 3p": 0.22}}, "ground_state": {"method": "r²SCAN", "program": "our DFT code", "energy_above_hull_meV_per_atom": 47, "magnetic_order": "none"}, "notes_on_the_results": {"notes": ["Part of Ge 4p lies far down, among the s bands, which pull its lower mark down to −9.3 eV, so that isn't given as a value.", "Part of Si 3p lies far down, among the s bands, which pull its lower mark down to −9.3 eV, so that isn't given as a value.", "Within 1.5 eV of the Fermi level the density of states, per eV and atom and averaged over about 0.1 eV, is highest (0.50) at the upper end of that range. Within 1.5 eV of the Fermi level it is lowest (0.035) at −0.25 eV."]}, "run_times": {"this_property": ["Our DFT code, r²SCAN single point with density of states (32 atoms, 189 k-points, 612-point k-mesh for the density of states): 6.9 min on 16 vCPUs (AMD EPYC)."]}}